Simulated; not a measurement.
{"formula": "C16H15N", "space_group": "P2_1", "property": "effective masses", "method": {"name": "r²SCAN+rVV10 without spin–orbit coupling or phonons, as the bare bands' conductivity masses, averaged over each edge's carriers at 300 K", "program": "The DFT code and BoltzTraP2 26.3.1"}, "notes": ["A carrier's mass is the harmonic mean over directions.", "The distance to the next band is the least at one k-point, among the states within 0.1 eV of the edge.", "Values are capped at 50 mₑ. A heavier mass is only rough, and the interpolation's noise can make it far too light.", "Coordinates of k are in the reciprocal axes of the conventional cell.", "The remaining notes are on the crystal's structure and ground state.", "In a crystal of molecules, the gap in r²SCAN+rVV10 was typically 35 to 45% narrower than by G₀W₀ in our tests."], "caution": "Some of these results are doubtful; see the notes after them.", "values": {"electron_mass_mₑ": 2.3, "electron_masses_by_direction_mₑ": {"at 10° from the normal to the ab plane": 1.3, "along b": 3.1, "at 10° from a": 6.3}, "electron_density_of_states_mass_mₑ": 2.5, "effective_density_of_conduction_states_at_300_K_per_cm3": 1e+20, "conduction_bottom_at": "Γ", "distance_to_the_next_conduction_band_eV": 0.23, "hole_mass_mₑ": 6.3, "hole_masses_by_direction_mₑ": {"along a": 2.7, "along b": 9.3, "normal to the ab plane": "over 50"}, "hole_density_of_states_mass_mₑ": 5.9, "effective_density_of_valence_states_at_300_K_per_cm3": 3.6e+20, "valence_top_at": "zone-boundary point k = (0, 0, 0.5)", "distance_to_the_next_valence_band_eV": 0.0}, "structure": {"cell": {"a": 6.469, "b": 7.337, "c": 12.339, "beta": 98.42}, "sites": [["C", "2a", -0.0049, 0, 0.3012], ["C", "2a", 0.0581, 0.5577, 0.5994], ["C", "2a", 0.084, 0.0289, 0.495], ["C", "2a", 0.0927, 0.0339, 0.8376], ["C", "2a", 0.1038, 0.0656, 0.9491], ["C", "2a", 0.1517, 0.5339, 0.8027], ["C", "2a", 0.1886, 0.9117, 0.2988], ["C", "2a", 0.2523, 0.0234, 0.6675], ["C", "2a", 0.27, 0.0525, 0.7852], ["C", "2a", 0.2803, 0.9432, 0.4938], ["C", "2a", 0.2918, 0.1184, 0.0109], ["C", "2a", 0.3304, 0.8814, 0.3931], ["C", "2a", 0.386, 0.9418, 0.6042], ["C", "2a", 0.4071, 0.3576, 0.3583], ["C", "2a", 0.459, 0.1031, 0.8486], ["C", "2a", 0.4691, 0.1369, 0.96], ["H", "2a", 0.0351, 0.6621, 0.3758], ["H", "2a", -0.0349, 0.0482, 0.9878], ["H", "2a", 0.0536, 0.4909, 0.2098], ["H", "2a", 0.1037, 0.6548, 0.8447], ["H", "2a", 0.1563, 0.4188, 0.859], ["H", "2a", 0.2065, 0.6245, 0.5959], ["H", "2a", 0.2267, 0.868, 0.22], ["H", "2a", 0.3103, 0.5588, 0.7856], ["H", "2a", 0.2782, 0.447, 0.3721], ["H", "2a", 0.3001, 0.1449, 0.0979], ["H", "2a", 0.3875, 0.3244, 0.2711], ["H", "2a", 0.385, 0.6812, -0.0072], ["H", "2a", 0.3877, 0.2321, 0.403], ["H", "2a", 0.4035, 0.6213, 0.1909], ["H", "2a", 0.4781, 0.8134, 0.3885], ["N", "2a", 0.0692, 0.0723, 0.6011]], "relaxed_in": "r²SCAN+rVV10", "starting_structure": "a measured one from the Crystallography Open Database"}, "ground_state": {"method": "r²SCAN+rVV10", "program": "dft", "energy_above_hull_meV_per_atom": 127, "magnetic_order": "none"}, "notes_on_the_results": {"notes": ["The valence band comes within 0.02 eV of its top at Γ too.", "Holes, whose edge lies at the zone-boundary point k = (0, 0, 0.5): 2.71 mₑ along a, 9.33 along b and 240 normal to the ab plane, with a harmonic mean of 6.25. Their band comes within 0.02 eV of that edge at Γ, where the gap counts as direct. Their density-of-states mass, with all bands and valleys, is 5.91 mₑ. At the edge's own wavevector, the next band lies 0.18 eV lower. Among the states within 0.1 eV of the edge, that vertical distance falls to zero.", "The remaining notes are on the crystal's structure and ground state.", "Its volume ends 7% smaller than in the measured structure from which it began. The calculation leaves out thermal and zero-point expansion."], "on_the_method": {"known_error": "We have no test on crystals of molecules or on bands as narrow as its holes', whose masses depend strongly on the functional, and whose real carriers often hop as small polarons."}}, "run_times": {"this_property": ["r²SCAN+rVV10 single point with band energies, 5 runs (64 atoms, 16 k-points): from 17 s (bands at 38 k-points) to 92 s (bands at 320 k-points) on 16 vCPUs, summing to 4.9 min.", "BoltzTraP2, band interpolation and Boltzmann transport (64 atoms, 4 bands, 303 irreducible k-points): 4 s on 4 vCPUs (AMD EPYC).", "Together these used 79 vCPU-minutes."]}}